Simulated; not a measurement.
{"formula": "Cs2LiIrBr6", "space_group": "P-3m1", "property": "orbital make-up of the electronic states", "method": {"name": "r²SCAN+rVV10, with Löwdin's projections of the states", "program": "our DFT code", "known_error": "In our tests on 61 crystals, our DFT code and VASP agreed within 0.05 eV on a centre and 1 point on a share nine times in ten, but another choice of orbitals often changes a share by 10 to 60% of itself, and typically moves a centre by 0.1 eV, or by 0.3 for an early metal's d and 0.7 for a metal's p."}, "notes": ["Our DFT code projects the states on free atoms' orbitals, made orthogonal by Löwdin's method, and our own script averages over energy, so counts and shares are approximate.", "A shell's centre is the mean energy of the middle 80% of its filled states, over all its element's atoms, and its marks are the means around their 10% and 90% points. Its count includes its share of the bonds, so a formally empty shell has one too.", "Energies are from the valence-band top, and states are counted down to −12 eV, or −17 for Cs 5p and Br 4p. A shell may have gaps between its marks, so its centre is a mean and needn't be a level. Weight in a distant band can pull a mark far out, and the centre too.", "The shares of the highest filled and the lowest empty state are means over any states that are degenerate with them. Those within 0.3 eV can differ, since a flatter band nearby can outweigh that state.", "The rest of the states lies in shells that aren't named, such as most elements' outer s, or in no orbital, as between the atoms. Most metals' empty p shells aren't projected on, so their neighbours' counts and shares take in part of that weight.", "The empty d shell of Cs isn't projected on, so the other atoms' shares take in part of that weight.", "These states are calculated without spin–orbit coupling, which would split Br 4p, Cs 5p and Ir 5d.", "The remaining notes are on the crystal's structure and ground state.", "In our tests on compounds of Rh, Ir, Pd, Pt or Au with oxygen or a halogen, the gap in r²SCAN+rVV10 was typically 30 to 50% narrower than HSE06's, which may itself be too wide.", "With spin–orbit coupling a gap in r²SCAN+rVV10 is usually too narrow, so it needn't be nearer the real one than the gap without."], "structure": {"cell": {"a": 7.444, "c": 6.305}, "sites": [["Cs", "2d", "1/3", "2/3", 0.2507], ["Li", "1a", 0, 0, 0], ["Ir", "1b", 0, 0, 0.5], ["Br", "6i", 0.1594, 0.8406, 0.7286]], "relaxed_in": "r²SCAN+rVV10", "starting_structure": "a calculated one, made by putting other elements into a structure from the Materials Project or the Crystallography Open Database and relaxing it with the learned potential PET-OMat"}, "values": {"filled_shells": {"Cs 5p": {"electrons_per_atom": 6.0, "centre_eV": -7.53, "lower_mark_eV": -7.6, "upper_mark_eV": -7.3}, "Ir 5d": {"electrons_per_atom": 7.6, "centre_eV": -2.09, "lower_mark_eV": -4.3, "upper_mark_eV": -0.1}, "Br 4p": {"electrons_per_atom": 5.5, "centre_eV": -2.49, "lower_mark_eV": -4.4, "upper_mark_eV": -1.0}}, "shares_within_0.3_eV_of_the_valence_band_top_percent": {"Ir 5d": 60, "Br 4p": 38, "the rest": 2}, "shares_within_0.3_eV_of_the_conduction_band_bottom_percent": {"Ir 5d": 50, "Br 4p": 39, "the rest": 10}, "shares_of_the_highest_filled_state_percent": {"Ir 5d": 58, "Br 4p": 41, "the rest": 1}, "shares_of_the_lowest_empty_state_percent": {"Ir 5d": 51, "Br 4p": 37, "the rest": 13}}, "ground_state": {"method": "r²SCAN+rVV10", "program": "our DFT code", "energy_above_hull_meV_per_atom": 0, "magnetic_order": "none"}, "notes_on_the_results": {"notes": ["The highest energy at which Cs 5p holds most of the states is −7.39 eV, and the next band begins 1.95 eV above that."]}, "run_times": {"this_property": ["Our DFT code, r²SCAN+rVV10 single point with density of states (10 atoms, 4×4×4 k-mesh, 9×9×9 k-mesh for the density of states): 24 s on 16 vCPUs (Intel Xeon)."]}}